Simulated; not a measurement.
{"formula": "La2Pt3Al4Si2", "space_group": "Cmmm", "property": "surface energy and work function", "of": {"face": "(1 3 0)", "termination": "La, with Al at 0.59 Å beneath it as cut"}, "method": {"name": "r²SCAN on a slab", "program": "dft", "known_error": "In our r²SCAN tests, work functions were 0.2 eV too low on average and up to 0.7 (37 faces of 16 crystals), and five elements' mean surface energies within 21% of measurement; compounds' are untested."}, "notes": ["The surface stress is rough: in our test on one face of a metal, it went from 0.8 to 1.9 N/m with the mesh and the thickness.", "The cut parts a slightly buckled plane of atoms, and a face that ends in the whole plane can have very different values.", "The slab is bare and stoichiometric. A learned potential (PET-OMat) chose its cut and starting positions, from which r²SCAN relaxed it. A reconstruction may have been missed, and no other thickness was tried.", "The values leave out spin–orbit coupling."], "values": {"surface_energy_J_per_m2": 1.3, "work_function_eV": 3.13, "tensile_surface_stress_averaged_over_directions_N_per_m": 0.5, "outer_atoms_move_out_from_slab_middle_A": {"La": -0.22}}, "structure": {"cell": {"a": 4.18, "b": 23.97, "c": 4.28}, "sites": [["La", "4i", 0, 0.1744, 0], ["Pt", "2a", 0, 0, 0], ["Pt", "4j", 0, 0.3785, 0.5], ["Al", "4i", 0, 0.4395, 0], ["Al", "4j", 0, 0.0594, 0.5], ["Si", "4j", 0, 0.277, 0.5]], "relaxed_in": "r²SCAN", "starting_structure": "a calculated one, made by putting other elements into a structure from the Materials Project or the Crystallography Open Database and relaxing it with the learned potential PET-OMat", "slab": {"atoms": 33, "thickness_A": 11.1, "surface_cell": {"a": 4.28, "b": 13.53, "gamma": 90.0}}}, "ground_state": {"method": "r²SCAN", "program": "dft", "energy_above_hull_meV_per_atom": 18, "magnetic_order": "none"}, "notes_on_the_results": {"notes": ["The cut breaks 10.4 La–Al (3.44 to 3.49 Å), 6.9 La–Pt (3.25 Å), 6.9 La–Si (3.21 Å), 6.9 Pt–Al (2.54 to 2.57 Å), 1.7 Al–Al (2.90 Å) and 1.7 Si–Si (2.46 Å) bonds per nm², besides 6.9 Al–Al (2.99 Å) contacts, for the two new faces together."]}, "run_times": {"this_property": ["The learned potential PET-OMat, first guess at the structure, which DFT may not use (11 atoms): 12 s on 4 vCPUs (AMD EPYC).", "The learned potential PET-OMat, screening and relaxations of candidate slabs, 3 runs (at most 112 atoms): from 28 s (1 face) to 3.0 min (15 faces) on 16 vCPUs (Intel Xeon), summing to 4.5 min.", "r²SCAN relaxation in a fixed cell, 4 runs (cell with vacuum): from 14 s (11 atoms, 81 k-points, 4 steps) to 56 s (33 atoms, 27 k-points, 5 steps) on 16 vCPUs, summing to 2.4 min.", "r²SCAN single point, 7 runs: from 9 s (11 atoms, 936 k-points) to 1.9 min (33 atoms, 65 k-points, cell with vacuum) on 16 vCPUs, summing to 6.2 min.", "r²SCAN single point (11 atoms, 169 k-points, cell with vacuum): 80 s on 4 vCPUs (Intel Xeon).", "Together these used 3.6 vCPU-hours.", "These runs were for 4 cuts of its faces together."]}}